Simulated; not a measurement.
{"formula": "NaCuMnSe2S", "space_group": "Cmcm", "property": "orbital make-up of the electronic states", "method": {"name": "r²SCAN, with Löwdin's projections of the states", "program": "our DFT code", "known_error": "In our tests on 61 crystals, our DFT code and VASP agreed within 0.05 eV on a centre and 1 point on a share nine times in ten, but another choice of orbitals often changes a share by 10 to 60% of itself, and typically moves a centre by 0.1 eV, or by 0.3 for an early metal's d and 0.7 for a metal's p."}, "notes": ["Our DFT code projects the states on free atoms' orbitals, made orthogonal by Löwdin's method, and our own script averages over energy, so counts and shares are approximate.", "A shell's centre is the mean energy of the middle 80% of its filled states, over all its element's atoms, and its marks are the means around their 10% and 90% points. Its count includes its share of the bonds, so a formally empty shell has one too.", "Energies are from the Fermi level, and states are counted down to −12 eV, or −17 for Se 4p and S 3p. A shell may have gaps between its marks, so its centre is a mean and needn't be a level. Weight in a distant band can pull a mark far out, and the centre too.", "Densities of states are of both spins, and are converged to about 5%, except beside narrow peaks and in dips. Those at the Fermi level are averaged over about 0.1 eV, so beside a steep edge they take in its tail.", "The rest of the states lies in shells that aren't named, such as most elements' outer s, or in no orbital, as between the atoms. Most metals' empty p shells aren't projected on, so their neighbours' counts and shares take in part of that weight.", "These states are calculated without spin–orbit coupling, which would split Se 4p.", "The remaining notes are on the crystal's structure and ground state.", "Without a U, r²SCAN can turn an insulating sulfide or selenide with moments into a metal, as r²SCAN did GaV₄S₈ in our tests, though most such metals had no gap in HSE06 either.", "r²SCAN can give a metal moments that are too large, or that the real one lacks, and can choose the wrong order."], "structure": {"cell": {"a": 3.661, "b": 12.951, "c": 9.812}, "sites": [["Na", "4c", 0, 0.2633, 0.25], ["Cu", "4c", 0, 0.543, 0.25], ["Mn", "4a", 0, 0, 0], ["Se", "8f", 0, 0.3665, 0.5395], ["S", "4c", 0, 0.9404, 0.25]], "relaxed_in": "r²SCAN", "starting_structure": "a calculated one from the Open Quantum Materials Database"}, "values": {"filled_shells": {"Cu 3d": {"electrons_per_atom": 9.6, "centre_eV": -2.6, "lower_mark_eV": -4.2, "upper_mark_eV": -0.9}, "Mn 3d": {"electrons_per_atom": 5.3, "centre_eV": -3.46, "lower_mark_eV": -4.8, "upper_mark_eV": -1.7}, "Se 4p": {"electrons_per_atom": 4.8, "centre_eV": -2.92, "lower_mark_eV": -5.1, "upper_mark_eV": -0.7}, "S 3p": {"electrons_per_atom": 4.9, "centre_eV": -3.56, "lower_mark_eV": -5.5, "upper_mark_eV": -0.7}}, "states_at_the_fermi_level_per_eV_per_atom": 0.31, "mean_states_per_eV_per_atom_in_ranges_from_the_fermi_level": {"−1.5 to 0 eV": 0.65, "−0.3 to 0 eV": 0.33, "0 to 0.3 eV": 0.31, "0 to 1.5 eV": 0.26}, "shares_at_the_fermi_level_percent": {"Se 4p": 39, "S 3p": 26, "Cu 3d": 19, "Mn 3d": 11, "the rest": 4}, "states_at_the_fermi_level_per_eV_per_atom_of_its_element": {"Cu 3d": 0.36, "Mn 3d": 0.21, "Se 4p": 0.36, "S 3p": 0.49}}, "ground_state": {"method": "r²SCAN", "program": "our DFT code", "energy_above_hull_meV_per_atom": 50, "magnetic_order": "ferromagnetic"}, "notes_on_the_results": {"notes": ["Within 1.5 eV of the Fermi level the density of states, per eV and atom and averaged over about 0.1 eV, is highest (0.97) at −0.65 eV. Within 1.5 eV of the Fermi level it is lowest (0.068) at +1.10 eV."]}, "run_times": {"this_property": ["Our DFT code, r²SCAN single point with density of states (12 atoms, 400 k-points, 2,527-point k-mesh for the density of states, spin-polarised): 3.2 min on 16 vCPUs (Intel Xeon)."]}}